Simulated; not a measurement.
{"material": "amorphous Si₀.₆Be₀.₄O₁.₆ on 4H-SiC", "family": "amorphous insulators on GaN and silicon carbide", "design": {"channel": "4H-SiC", "host": "Si", "guest": "Be", "share": 0.4, "nitrogen": 0}, "what": "one cell of amorphous Si₀.₆Be₀.₄O₁.₆", "formula": "Be19O77Si29", "method": "Quenched from the melt with the learned potential PET-MAD, which also gave the vibrations, and relaxed with its cell in r²SCAN (our DFT code). The gap with vibrations is from one snapshot, so its difference from the gap at rest is noisy. A gap is at Γ. It passes over one filled level for every 20 anions, and up to as many empty ones that are spread over fewer than ten atoms. The optical permittivity is from r²SCAN in VASP.", "check_against_measurements": {"summary": "Barriers for holes were compared with 18 photoemission values from three groups, mostly of simple oxides on GaN. A change of insulator within one group's values was 0.63 eV off, against 1.03 eV for predicting no change, but among the metal oxides alone it was hardly better than predicting no change. Barriers for electrons failed the same check (1.6 eV off, no better than no change), and oxynitrides, the interface's own dipole and the other properties are unchecked.", "properties": {"barrier for holes": {"bar": "missed, with an error in a change of 0.63 eV, where 0.5 was allowed and predicting no change gives 1.03", "least_change_taken_as_resolved": "0.65 eV"}}, "failed": {"barrier for electrons": "an error in a change of 1.63 eV, against a bar of 0.50 and 1.60 for predicting no change"}}, "known_limit": "Against 12 measured cases on GaN and SiC, ten of this method's conduction edges were within about 0.8 eV, as often high as low. MgO's was about 3 eV too low, and that of an oxide of Al and Ti 1.5 eV too high. So a change in the barrier for electrons between insulators was no better than predicting none.", "caveats": ["By our own rule, a cell is partly crystallised if its cations' strongest Bragg peak is over half a perfect crystal's. Glassy ones have 0.15 to 0.4 of it, and some lie between.", "The hybrid's gaps of these glasses can miss those of real films by about 2 eV either way. Silica's is 9.9 eV against a measured 8.9 (Afanas'ev and Stesmans, 2000), and MgO's barriers on GaN are 2.3 eV for holes and 0.1 for electrons, against a measured 1.2 and 2.8 (Supardan and colleagues, 2019)."], "quench_ps": 14.4, "partly_crystallised": false, "density_g_cm3": 2.274, "optical_permittivity_zz": 2.256, "gap_ev": {"r2scan": 5.494, "hse06": 6.619, "dielectric_dependent_pbe0": 9.362, "dielectric_dependent_pbe0_with_vibrations": 9.2}, "cations": {"Be": {"anions_around": 3.474, "median_bond_angstrom": 1.584}, "Si": {"anions_around": 4.034, "median_bond_angstrom": 1.62}}, "largest_force_left_ev_angstrom": 0.04, "structure_from_learned_potential": {"lattice_angstrom": [[11.777, 0.0, 0.0], [0.0, 11.777, 0.0], [0.0, 0.0, 11.777]], "sites_fractional": [["O", 0.1537, 0.8626, 0.24], ["O", 0.0553, 0.5888, 0.5309], ["O", 0.6865, 0.0511, 0.6035], ["O", 0.5627, 0.4573, 0.2918], ["Si", 0.189, 0.1148, 0.453], ["Si", 0.0962, 0.9844, 0.2364], ["Be", 0.097, 0.4985, 0.604], ["Si", 0.8243, 0.3997, 0.1941], ["O", 0.3937, 0.3317, 0.2117], ["O", 0.1967, 0.2532, 0.7699], ["Si", 0.5209, 0.8205, 0.093], ["Si", 0.6304, 0.2124, 0.913], ["Si", 0.4785, 0.9476, 0.4048], ["O", 0.611, 0.8312, 0.1992], ["O", 0.7165, 0.9195, 0.7892], ["O", 0.9265, 0.9103, 0.8386], ["O", 0.5611, 0.6509, 0.5492], ["Be", 0.78, 0.4045, 0.5362], ["Si", 0.1215, 0.7283, 0.2216], ["Be", 0.3175, 0.4157, 0.1406], ["O", 0.1629, 0.4275, 0.9093], ["Si", 0.0877, 0.1939, 0.8321], ["Si", 0.803, 0.8798, 0.8871], ["Be", 0.2362, 0.3888, 0.7931], ["O", 0.5776, 0.3331, 0.6998], ["Be", 0.3937, 0.2432, 0.4859], ["Si", 0.6993, 0.6759, 0.9876], ["Be", 0.8244, 0.832, 0.4439], ["O", 0.4263, 0.7339, 0.1393], ["O", 0.6757, 0.4755, 0.4881], ["O", 0.4452, 0.478, 0.6059], ["O", 0.743, 0.6703, 0.1231], ["O", 0.0957, 0.0335, 0.1078], ["Be", 0.7157, 0.4341, 0.9661], ["O", 0.4823, 0.302, 0.4219], ["O", 0.9688, 0.988, 0.2886], ["O", 0.723, 0.1772, 0.4124], ["O", 0.8225, 0.986, 0.4277], ["Be", 0.1864, 0.3476, 0.0147], ["Si", 0.3948, 0.9735, 0.652], ["O", 0.7824, 0.9463, 0.007], ["O", 0.8097, 0.8221, 0.2906], ["O", 0.931, 0.7787, 0.4894], ["Si", 0.0421, 0.7072, 0.4646], ["Si", 0.7121, 0.7467, 0.2318], ["Si", 0.089, 0.5166, 0.8334], ["Si", 0.937, 0.3641, 0.712], ["O", 0.6878, 0.1503, 0.0202], ["Si", 0.7839, 0.0687, 0.0688], ["O", 0.0886, 0.0592, 0.8271], ["O", 0.3724, 0.3769, 0.8021], ["O", 0.4273, 0.0014, 0.5203], ["O", 0.3672, 0.5215, 0.0925], ["O", 0.0929, 0.8782, 0.6952], ["O", 0.5062, 0.2516, 0.946], ["O", 0.9585, 0.4299, 0.176], ["O", 0.0479, 0.6838, 0.3262], ["O", 0.3713, 0.2661, 0.6166], ["Si", 0.6377, 0.0123, 0.7282], ["O", 0.3998, 0.9834, 0.298], ["Si", 0.5092, 0.3262, 0.2912], ["Be", 0.8296, 0.9545, 0.2772], ["Si", 0.4483, 0.3674, 0.6807], ["O", 0.0452, 0.2281, 0.1882], ["O", 0.9719, 0.2471, 0.7767], ["O", 0.0733, 0.3653, 0.3607], ["O", 0.3131, 0.3066, 0.0175], ["Be", 0.4029, 0.3192, 0.921], ["O", 0.6562, 0.6615, 0.3424], ["O", 0.1763, 0.396, 0.1464], ["O", 0.5874, 0.7588, 0.9886], ["O", 0.602, 0.0046, 0.3914], ["O", 0.3101, 0.8643, 0.6427], ["O", 0.1679, 0.4935, 0.719], ["Si", 0.1301, 0.7302, 0.9747], ["O", 0.7582, 0.4008, 0.0795], ["O", 0.7942, 0.7462, 0.9143], ["O", 0.0956, 0.2252, 0.9721], ["Si", 0.0114, 0.2986, 0.4682], ["Be", 0.3203, 0.0959, 0.2944], ["O", 0.125, 0.8545, 0.9173], ["O", 0.785, 0.4953, 0.2878], ["Be", 0.8318, 0.2494, 0.3865], ["O", 0.2362, 0.6549, 0.2146], ["O", 0.9055, 0.1282, 0.0378], ["O", 0.5144, 0.9533, 0.7158], ["O", 0.7061, 0.8181, 0.497], ["O", 0.7661, 0.0539, 0.2057], ["Be", 0.2954, 0.1923, 0.6986], ["Be", 0.5513, 0.5272, 0.5579], ["O", 0.8097, 0.2762, 0.2562], ["Si", 0.0595, 0.9239, 0.819], ["Be", 0.4169, 0.0124, 0.1627], ["Be", 0.6925, 0.3479, 0.7479], ["Be", 0.7032, 0.1854, 0.2665], ["O", 0.171, 0.0697, 0.3188], ["O", 0.4937, 0.812, 0.4142], ["O", 0.1241, 0.2189, 0.5118], ["Si", 0.0664, 0.3609, 0.2229], ["Be", 0.3687, 0.237, 0.1194], ["O", 0.9636, 0.4696, 0.7964], ["O", 0.3241, 0.072, 0.7121], ["Si", 0.6015, 0.7429, 0.4643], ["O", 0.4715, 0.9443, 0.0718], ["O", 0.0223, 0.3767, 0.5991], ["O", 0.7071, 0.3266, 0.877], ["O", 0.0615, 0.7247, 0.0952], ["O", 0.1544, 0.7839, 0.4995], ["Be", 0.9301, 0.0553, 0.3952], ["Si", 0.1827, 0.879, 0.5916], ["O", 0.8034, 0.3734, 0.6701], ["O", 0.6365, 0.126, 0.8053], ["O", 0.3442, 0.1212, 0.1657], ["Si", 0.0329, 0.1521, 0.0769], ["O", 0.314, 0.1618, 0.4177], ["O", 0.5877, 0.2319, 0.2339], ["Si", 0.7034, 0.0529, 0.468], ["Si", 0.6687, 0.5154, 0.3529], ["Si", 0.3262, 0.6474, 0.1091], ["O", 0.6831, 0.5537, 0.9341], ["O", 0.873, 0.3533, 0.4619], ["O", 0.0741, 0.6404, 0.8846], ["O", 0.9475, 0.1783, 0.4199], ["O", 0.2601, 0.6952, 0.9958], ["O", 0.1711, 0.004, 0.5294]]}, "structure_after_r2scan": {"lattice_angstrom": [[11.962, 0.098, 0.162], [0.098, 11.808, -0.028], [0.162, -0.028, 11.466]], "sites_fractional": [["O", 0.1523, 0.8608, 0.2377], ["O", 0.0485, 0.5928, 0.5391], ["O", 0.6774, 0.0537, 0.6114], ["O", 0.5658, 0.463, 0.2912], ["Si", 0.1903, 0.1143, 0.447], ["Si", 0.0955, 0.983, 0.2355], ["Be", 0.0924, 0.4963, 0.6024], ["Si", 0.8289, 0.3975, 0.1944], ["O", 0.4074, 0.3369, 0.1968], ["O", 0.193, 0.2536, 0.7659], ["Si", 0.5247, 0.8123, 0.0861], ["Si", 0.6186, 0.2093, 0.9259], ["Si", 0.4835, 0.9505, 0.4048], ["O", 0.6084, 0.8243, 0.1973], ["O", 0.7091, 0.9252, 0.7994], ["O", 0.921, 0.9198, 0.8263], ["O", 0.5605, 0.6521, 0.5579], ["Be", 0.7775, 0.4068, 0.5422], ["Si", 0.1236, 0.7264, 0.2214], ["Be", 0.3184, 0.4103, 0.1289], ["O", 0.1599, 0.4273, 0.9104], ["Si", 0.0849, 0.1959, 0.8307], ["Si", 0.8044, 0.882, 0.8854], ["Be", 0.234, 0.3864, 0.7912], ["O", 0.5759, 0.3304, 0.6936], ["Be", 0.3906, 0.2428, 0.4783], ["Si", 0.7112, 0.6736, 0.9811], ["Be", 0.8229, 0.8333, 0.4512], ["O", 0.4302, 0.7248, 0.1268], ["O", 0.6738, 0.4758, 0.4927], ["O", 0.4436, 0.4771, 0.603], ["O", 0.7503, 0.6701, 0.1202], ["O", 0.091, 0.0326, 0.1039], ["Be", 0.7173, 0.4309, 0.9666], ["O", 0.4771, 0.3059, 0.4163], ["O", 0.97, 0.9861, 0.2943], ["O", 0.7216, 0.1803, 0.4191], ["O", 0.8196, 0.987, 0.4349], ["Be", 0.1832, 0.3454, 0.0162], ["Si", 0.3925, 0.9724, 0.6549], ["O", 0.7907, 0.944, 0.0129], ["O", 0.8057, 0.8247, 0.2912], ["O", 0.9323, 0.7859, 0.4925], ["Si", 0.041, 0.7094, 0.4686], ["Si", 0.7136, 0.7473, 0.231], ["Si", 0.0887, 0.5161, 0.833], ["Si", 0.9324, 0.3673, 0.7187], ["O", 0.6875, 0.1445, 0.0234], ["Si", 0.7874, 0.0685, 0.0716], ["O", 0.0846, 0.0617, 0.8241], ["O", 0.3711, 0.372, 0.8004], ["O", 0.4278, 0.0076, 0.5214], ["O", 0.3573, 0.5191, 0.0736], ["O", 0.0944, 0.8794, 0.6918], ["O", 0.4963, 0.251, 0.9746], ["O", 0.9603, 0.4281, 0.1742], ["O", 0.049, 0.681, 0.3278], ["O", 0.3716, 0.2631, 0.613], ["Si", 0.6251, 0.0109, 0.7368], ["O", 0.4085, 0.9838, 0.2943], ["Si", 0.5131, 0.3326, 0.2846], ["Be", 0.831, 0.9554, 0.2819], ["Si", 0.4477, 0.3639, 0.6743], ["O", 0.0436, 0.2272, 0.1934], ["O", 0.9681, 0.2496, 0.7817], ["O", 0.0692, 0.3668, 0.3658], ["O", 0.3078, 0.3062, 0.0146], ["Be", 0.3993, 0.3209, 0.9214], ["O", 0.6598, 0.6628, 0.3461], ["O", 0.1763, 0.3941, 0.1502], ["O", 0.598, 0.7526, 0.9807], ["O", 0.6054, 0.0063, 0.3921], ["O", 0.3109, 0.8641, 0.6397], ["O", 0.1666, 0.4884, 0.714], ["Si", 0.129, 0.7325, 0.971], ["O", 0.7653, 0.3961, 0.0775], ["O", 0.8034, 0.7474, 0.907], ["O", 0.0934, 0.2269, 0.9732], ["Si", 0.0076, 0.296, 0.4725], ["Be", 0.3323, 0.0991, 0.2853], ["O", 0.1121, 0.8578, 0.9186], ["O", 0.7858, 0.4943, 0.2887], ["Be", 0.8315, 0.2486, 0.3928], ["O", 0.2398, 0.6567, 0.2118], ["O", 0.9046, 0.1318, 0.0384], ["O", 0.5091, 0.9457, 0.7192], ["O", 0.7065, 0.8159, 0.5071], ["O", 0.7698, 0.0561, 0.2122], ["Be", 0.2953, 0.1912, 0.6986], ["Be", 0.5504, 0.5283, 0.562], ["O", 0.8151, 0.275, 0.2589], ["Si", 0.054, 0.928, 0.8161], ["Be", 0.4276, 0.0103, 0.1542], ["Be", 0.6844, 0.3453, 0.7501], ["Be", 0.708, 0.1897, 0.2704], ["O", 0.1723, 0.0688, 0.3115], ["O", 0.5, 0.8157, 0.4202], ["O", 0.121, 0.2151, 0.5109], ["Si", 0.0659, 0.3604, 0.2252], ["Be", 0.396, 0.237, 0.0987], ["O", 0.9633, 0.4724, 0.8021], ["O", 0.3238, 0.072, 0.7195], ["Si", 0.6036, 0.7439, 0.4722], ["O", 0.4778, 0.9363, 0.0615], ["O", 0.0174, 0.3769, 0.6017], ["O", 0.6886, 0.323, 0.8826], ["O", 0.0621, 0.7196, 0.0957], ["O", 0.155, 0.7818, 0.4964], ["Be", 0.929, 0.0526, 0.4044], ["Si", 0.1867, 0.8783, 0.5872], ["O", 0.8, 0.3768, 0.6802], ["O", 0.6084, 0.1249, 0.8152], ["O", 0.3644, 0.1242, 0.1563], ["Si", 0.0298, 0.1528, 0.0787], ["O", 0.3125, 0.1643, 0.4094], ["O", 0.5981, 0.2392, 0.2316], ["Si", 0.7005, 0.056, 0.4729], ["Si", 0.6694, 0.5169, 0.3545], ["Si", 0.3256, 0.647, 0.0985], ["O", 0.6983, 0.5508, 0.9271], ["O", 0.8701, 0.3531, 0.4668], ["O", 0.0783, 0.6426, 0.8787], ["O", 0.9436, 0.1759, 0.4291], ["O", 0.2595, 0.7053, 0.989], ["O", 0.1789, 0.0028, 0.5248]]}, "run_times": ["r²SCAN and HSE06 on the channel's crystal in our DFT code (8 atoms): 8 s on 16 vCPUs (Intel Xeon).", "melt, quench and vibrations of the glass with PET-MAD, 6 runs (125 atoms): 1,884 to 1,982 s each on 4 vCPUs (AMD EPYC).", "r²SCAN relaxation of the glass in our DFT code, 6 runs (125 atoms): 118 to 364 s each on 16 vCPUs (AMD EPYC).", "levels of the glass in our DFT code, once with HSE06 and twice with dielectric-dependent PBE0, 6 runs (125 atoms): 246 to 397 s each on 16 vCPUs (AMD EPYC, Intel Xeon).", "melt and quench of the insulator on the channel with PET-MAD, 10 runs (297 atoms): 698 to 1,826 s each on 16 vCPUs (AMD EPYC, Intel Xeon).", "r²SCAN relaxation of the stack in our DFT code, 10 runs (393 atoms): 160 to 346 s each on 16 vCPUs (AMD EPYC, Intel Xeon)."]}